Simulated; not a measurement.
{"formula": "Ni2RhPd", "space_group": "I4/mmm", "property": "relaxed structure and formation energy", "method": {"name": "r²SCAN", "program": "dft", "known_error": "On magnetic metals in our tests, it missed measured formation enthalpies by 0.08 eV per atom and volumes by 2% on average. Its competing phases and elements may have used any of our builds. Put on one zero, their energies agreed within 0.13 meV per atom in nine of ten, but about one magnetic run in fifty ended in another state."}, "notes": ["A learned potential took the relaxation's first steps, and DFT finished it. No distortion of lower symmetry was looked for, except any that an order of spins or orbitals brings, so the crystal may be unstable against one.", "The hull is built from a list of measured and predicted phases of these elements, in the same method. Most of those were relaxed by a learned potential and then loosely by DFT, which in a few left the potential's cell as it was.", "In our tests the cohesive energies of 22 transition metals missed by 0.4 eV per atom on average, and a compound carries its elements' errors in proportion.", "The states at the Fermi level are averaged over about 0.1 eV.", "The formation energy is relative to ferromagnetic fcc Ni, fcc Rh and fcc Pd (ferromagnetic in r²SCAN, unlike the real metal; the moments lower that metal by about 10 meV per Pd atom).", "Our list of phases has no other structure of this formula, so none was compared.", "The calculation leaves out spin–orbit coupling, which is strong on Rh, and can change or remove the moments, and with them the order and any gap.", "r²SCAN can give a metal moments that are too large, or that the real one lacks, and can choose the wrong order."], "structure": {"cell": {"a": 3.761, "c": 7.156}, "sites": [["Ni", "4d", 0, 0.5, 0.25], ["Rh", "2a", 0, 0, 0], ["Pd", "2b", 0, 0, 0.5]], "relaxed_in": "r²SCAN", "before_relaxation": {"source": "a calculated one from the Alexandria database", "space_group": "I4/mmm", "cell": {"a": 3.783, "c": 7.299}, "sites": [["Ni", "4d", 0, 0.5, 0.25], ["Rh", "2a", 0, 0, 0], ["Pd", "2b", 0, 0, 0.5]]}}, "values": {"formation_energy_eV_per_atom": 0.048, "energy_above_hull_meV_per_atom": 56, "cohesive_energy_eV_per_atom": 4.66, "band_gap_eV": 0.0, "states_at_fermi_level_per_eV_per_atom": 1.06, "unenhanced_sommerfeld_coefficient_mJ_per_K2_per_mol_of_atoms": 2.49, "density_g_per_cm3": 10.72, "volume_Å3_per_atom": 12.65, "magnetic_order": "ferromagnetic", "kind_of_order_is_decided_in_this_method": true, "net_moment_μB_per_formula_unit": 3.07, "dimensions_of_bonding": 3, "is_polar": false, "nearest_neighbours_Å": {"Ni–Pd": 2.6, "Ni–Rh": 2.6}, "neighbours": {"Ni": "4 Rh at 2.60 Å, 4 Pd at 2.60 Å and 4 Ni at 2.66 Å [cuboctahedron]", "Rh": "8 Ni at 2.60 Å and 4 Pd at 2.66 Å [cuboctahedron]", "Pd": "8 Ni at 2.60 Å and 4 Rh at 2.66 Å [cuboctahedron]"}, "shortest_distances_of_other_pairs_Å": {"Rh–Rh": 3.76, "Pd–Pd": 3.76}, "lowest_mixture_of_other_formulas": [{"formula": "Ni4Rh", "space_group": "I4/m", "share_of_atoms": 0.521, "formation_energy_eV_per_atom": -0.002, "structure_is_from": "Alexandria"}, {"formula": "NiPd3", "space_group": "P4/mmm", "share_of_atoms": 0.333, "formation_energy_eV_per_atom": -0.023, "structure_is_by_analogy": true}, {"formula": "Rh", "share_of_atoms": 0.146}], "energy_above_that_mixture_meV_per_atom": 56}, "run_times": {"relaxation_and_ground_state": ["The learned potential PET-OMat, first guess at the structure, which DFT may not use (4 atoms): 7 s on 4 vCPUs (AMD EPYC).", "r²SCAN single point, 13 runs: from 6 s (4 atoms, 200 k-points, spin-polarised) to 46 s (8 atoms, 300 k-points, spin-polarised, light settings) on 4 vCPUs (Intel Xeon), summing to 4.8 min.", "r²SCAN single point (16 atoms, 256 k-points, spin-polarised, light settings): 31 s on 16 vCPUs (Intel Xeon).", "r²SCAN relaxation, 2 runs (4 atoms, 800 k-points, spin-polarised): 22 s (6 steps) and 32 s (4 steps) on 4 vCPUs (Intel Xeon).", "r²SCAN relaxation, 3 runs (spin-polarised): from 24 s (8 atoms, 392 k-points, 6 steps) to 33 s (4 atoms, 4,500 k-points, 4 steps) on 16 vCPUs (Intel Xeon), summing to 85 s.", "r²SCAN single point with band energies (4 atoms, 4,500 k-points, bands at 336 k-points, spin-polarised): 28 s on 16 vCPUs (Intel Xeon).", "Together these used 62 vCPU-minutes."]}}